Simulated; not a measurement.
{"formula": "CdInSnS4", "space_group": "Imma", "property": "relaxed structure and formation energy", "method": {"name": "r²SCAN", "program": "dft", "known_error": "On compounds other than oxides and halides in our tests, it missed measured formation enthalpies by 0.06 eV per atom and volumes by 1.6% on average. Its competing phases and elements may have used any of our builds. Put on one zero, their energies agreed within 0.13 meV per atom in nine of ten, but about one magnetic run in fifty ended in another state."}, "notes": ["A learned potential took the relaxation's first steps, and DFT finished it. No distortion of lower symmetry was looked for, except any that an order of spins or orbitals brings, so the crystal may be unstable against one.", "The values with spin–orbit coupling rest on a further run, with no atom moved. All the others leave it out.", "The hull is built from a list of measured and predicted phases of these elements, in the same method. Most of those were relaxed by a learned potential and then loosely by DFT, which in a few left the potential's cell as it was.", "The states at the Fermi level are averaged over about 0.1 eV.", "A label such as S1 counts that element's sites, in the structure's order.", "Our list of phases has no other structure of this formula, so none was compared."], "structure": {"cell": {"a": 7.676, "b": 7.82, "c": 11.161}, "sites": [["Cd", "4e", 0, 0.25, 0.6278], ["In", "4a", 0, 0, 0], ["Sn", "4c", 0.25, 0.25, 0.25], ["S", "8h", 0, 0.0089, 0.236], ["S", "8i", 0.2316, 0.25, 0.0073]], "relaxed_in": "r²SCAN", "before_relaxation": {"source": "a calculated one from the Alexandria database", "space_group": "Imma", "cell": {"a": 7.746, "b": 7.895, "c": 11.253}, "sites": [["Cd", "4e", 0, 0.25, 0.6276], ["In", "4a", 0, 0, 0], ["Sn", "4c", 0.25, 0.25, 0.25], ["S", "8h", 0, 0.0092, 0.2358], ["S", "8i", 0.2309, 0.25, 0.0074]]}}, "values": {"formation_energy_eV_per_atom": -0.624, "energy_above_hull_meV_per_atom": 74, "cohesive_energy_eV_per_atom": 3.27, "band_gap_eV": 0.0, "states_at_fermi_level_per_eV_per_atom": 0.35, "unenhanced_sommerfeld_coefficient_mJ_per_K2_per_mol_of_atoms": 0.83, "density_g_per_cm3": 4.7, "volume_Å3_per_atom": 23.93, "magnetic_order": "none", "formation_energy_with_spin_orbit_eV_per_atom": -0.62, "band_gap_with_spin_orbit_eV": 0.0, "states_at_fermi_level_with_spin_orbit_per_eV_per_atom": 0.35, "dimensions_of_bonding": 3, "is_polar": false, "nearest_neighbours_Å": {"Cd–S": 2.53, "In–S": 2.63, "Sn–S": 2.69}, "neighbours": {"Cd": "4 S (2 at 2.53 and 2 at 2.55 Å) [CdS₄ tetrahedron]", "In": "6 S (2 at 2.63 and 4 at 2.64 Å) [InS₆ octahedron, angles 85 to 95°]", "Sn": "6 S (4 at 2.69 and 2 at 2.71 Å) [SnS₆ octahedron, angles 85 to 95°]", "S1": "1 Cd at 2.53 Å, 1 In at 2.63 Å and 2 Sn at 2.69 Å", "S2": "1 Cd at 2.55 Å, 2 In at 2.64 Å and 1 Sn at 2.71 Å"}, "shortest_distances_of_other_pairs_Å": {"Sn–Sn": 3.84, "In–In": 3.91, "In–Sn": 3.91}, "lowest_mixture_of_other_formulas": [{"formula": "CdIn2S4", "space_group": "Fd-3m", "share_of_atoms": 0.5, "formation_energy_eV_per_atom": -0.814, "structure_is_from": "the Materials Project"}, {"formula": "Sn2S3", "space_group": "Pnma", "share_of_atoms": 0.357, "formation_energy_eV_per_atom": -0.491, "structure_is_from": "the Materials Project"}, {"formula": "CdS", "space_group": "P6_3mc", "share_of_atoms": 0.143, "formation_energy_eV_per_atom": -0.81, "structure_is_from": "the Materials Project"}], "energy_above_that_mixture_meV_per_atom": 74}, "notes_on_the_results": {"notes": ["Through its 4 S, Cd shares corners with 6 In and 6 Sn. Through its 6 S, In shares edges with 2 In and 4 Sn, and corners with 6 Cd. Through its 6 S, Sn shares edges with 4 In and 2 Sn, and corners with 6 Cd.", "The formation energy is relative to hcp Cd, tetragonal In, grey Sn and orthorhombic S₈.", "No lower state came from starting with parallel or opposed spins."]}, "run_times": {"relaxation_and_ground_state": ["The learned potential PET-MAD, first guess at the structure, which DFT may not use (14 atoms): 15 s on 4 vCPUs (AMD EPYC).", "r²SCAN single point, 3 runs (14 atoms): from 13 s (3×3×3 k-mesh, spin-polarised) to 14 s (128 k-points, light settings) on 4 vCPUs (Intel Xeon), summing to 41 s.", "r²SCAN single point, 8 runs: from 9 s (14 atoms, 5×5×5 k-mesh, spin-polarised, light settings) to 31 s (28 atoms, 64 k-points, spin-polarised, light settings) on 16 vCPUs (Intel Xeon), summing to 2.2 min.", "r²SCAN relaxation (14 atoms, 5×5×5 k-mesh, 7 steps): 19 s on 16 vCPUs (Intel Xeon).", "r²SCAN single point with band energies (14 atoms, 5×5×5 k-mesh, bands at 102 k-points): 30 s on 16 vCPUs (Intel Xeon).", "r²SCAN single point with density of states (14 atoms, 4×4×4 k-mesh, 8×8×8 k-mesh for the density of states): 10 s on 16 vCPUs (Intel Xeon).", "r²SCAN+SOC single point with density of states (14 atoms, 4×4×4 k-mesh, 8×8×8 k-mesh for the density of states): 51 s on 16 vCPUs (Intel Xeon).", "Together these used 69 vCPU-minutes."]}}